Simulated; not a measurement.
{"formula": "HgCdTe2", "space_group": "Pmn2_1", "property": "point defect", "of": {"defect": "interstitial Cd"}, "method": {"name": "r²SCAN+rVV10 supercell at one k-point, searched from several starting structures in PBEsol, corrected for its size, and set against HSE06's band edges", "program": "VASP 6.6.1, with our DFT code for the band edges and the permittivity, and pydefect 0.10.1 for the correction"}, "notes": ["Charges from +2 to 0 were calculated, in a supercell of 48 atoms whose images lie 11.0 Å apart. There, at one mean-value k-point, away from Γ, VASP relaxed seven defect structures with PBEsol, and then, with r²SCAN+rVV10, the best at each charge that the defect held. A relaxation stops, often at its first step in the second functional, once it is predicted to gain under 4 meV more in the first or 8 meV in the second, and that gain is counted. One that runs out of steps may have up to 50 meV left. The size correction (after Kumagai and Oba) uses a static permittivity of 13.5 to 14.5 by axis, from our DFT code's perturbation theory with r²SCAN. That functional gives this crystal a direct gap of only 0.34 eV, so the permittivity is a rough one, from a coarse k-mesh that avoids the points of high symmetry.", "Each charge's spin was chosen at a k-point that splits degenerate levels, and in PBEsol unless another came close there, so a higher one may be the true one. Only its likeliest places were calculated, so a lower one may have been missed. Only the nearest neighbours are listed, so longer bonds may be left out.", "The remaining notes are on the crystal's structure and ground state.", "The ground state's two gaps alone don't show whether spin–orbit coupling has inverted the bands.", "With spin–orbit coupling a gap in r²SCAN+rVV10 is usually too narrow, unless the bands are inverted, so it needn't be nearer the real one than the gap without."], "caution": "Some of these results are doubtful; see the notes after them.", "values": {"host_band_gap_eV": 0.72, "stable_charges": [2, 1, 0], "further_charges_may_be_stable": true, "transition_levels": [{"charges": "+2/+1", "above_valence_band_eV": 0.45, "below_conduction_band_eV": 0.26}, {"charges": "+1/0", "above_valence_band_eV": null, "below_conduction_band_eV": null}], "formation_energy_with_fermi_level_at_valence_band_top_eV": {"+2": 0.64, "+1": 1.09, "0": null}, "formation_energy_with_fermi_level_in_mid_gap_eV": 1.35, "growth_for_these_energies": {"favours_the_defect": "most", "chemical_potentials_from_elements_at_0_K_eV": {"Cd": -0.71}, "in_equilibrium_with": ["the phases into which the crystal would decompose, in its place", "elemental Hg", "solid CdTe from the Materials Project", "solid HgTe from the Materials Project"]}, "opposite_growth": {"chemical_potentials_from_elements_at_0_K_eV": {"Cd": -1.03}, "in_equilibrium_with": ["the phases into which the crystal would decompose, in its place", "elemental Te", "solid CdTe from the Materials Project"], "adds_to_formation_energy_eV": 0.32}, "unpaired_electrons": {"+2": 0, "+1": 1}, "capture_of_a_carrier": {"charge_before": 1, "captures": "hole", "zero_phonon_line_eV": 0.45, "relaxation_energy_eV": 0.04, "mean_phonon_energy_meV": null, "huang_rhys_factor": null, "classical_barrier_to_nonradiative_capture_eV": null, "emission_peak_if_radiative_eV": 0.41, "emission_width_at_300_K_eV": 0.11}}, "structure": {"cell": {"a": 4.604, "b": 7.965, "c": 7.568}, "sites": [["Hg", "2a", 0, 0.0829, 0], ["Cd", "2a", 0, 0.4177, 0.4997], ["Te", "2a", 0, 0.0841, 0.3739], ["Te", "2a", 0, 0.4173, 0.8729]], "relaxed_in": "r²SCAN+rVV10", "starting_structure": "a calculated one from the Alexandria database"}, "ground_state": {"method": "r²SCAN+rVV10", "program": "our DFT code", "energy_above_hull_meV_per_atom": 9, "magnetic_order": "none"}, "notes_on_the_results": {"notes": ["Aligned by the mean electrostatic potential, HSE06's valence-band top lies 0.21 eV below r²SCAN+rVV10's, and its conduction-band bottom 0.21 eV above r²SCAN+rVV10's, whose gap is 0.30 eV with the supercell's settings. These values leave out spin–orbit coupling, which narrows the ground state's gap by 0.23 eV. Unless it is said below, a deep level stays put while those edges move, so its depth changes by that edge's shift.", "The level (+1/0) isn't given: a further electron may well be held like the one before it, but this method can't show how deeply. It isn't known whether the defect can turn negative.", "At a charge of +2, it has 6 Te at 2.96 to 3.54 Å, 1 Hg at 3.02 Å and 2 Cd at 3.16 to 3.19 Å. At a charge of +1, with one unpaired electron and 33% of the atoms' spin on one Cd, it has 6 Te at 3.04 to 3.59 Å, 3 Hg at 3.07 to 3.59 Å and 3 Cd at 3.18 to 3.70 Å.", "These energies put the crystal 9 meV per atom above its competing phases of other formulas, which is within the functional's error, so it is taken as level with them, which narrows the chemical potentials' range or fixes them. From its element at 0 K, whatever else that would form, it costs 0.71 eV less.", "At a charge of +1 the defect can capture a hole from the valence-band top, which frees 0.45 eV. The atoms then rearrange, by 40.4 amu^½ Å in mass-weighted distance, and give 0.04 eV to phonons, so the emission peaks at 0.41 eV. Of that relaxation, 0.03 eV is the correction for the cell's size, mostly for the ions' polarisation beyond it. The motion and its forces are only those within the cell. An atom moves by 1.5 Å or more, so that distance is too long if a like site lies nearer. They relax too little within the cell for the phonons' energy to be told from noise, but by a classical estimate the band is 0.11 eV wide at half its height at 300 K. The two states' parabolas cross 1.1 eV up, which is the classical barrier to capture without light. Any error in HSE06's gap passes into these energies. One pair of parabolas doesn't describe so long a move, so the phonons' energy, the Huang–Rhys factor and the barrier can't be trusted. With so little relaxation the barrier can't be told from noise either. In our tests in GaN, this method's emission peaks were 0.15 to 0.9 eV too low.", "These further numbers aren't settled. By r²SCAN+rVV10's own states, at +2, +1 and 0, (+1/0) lies 0.14 eV inside the conduction band.", "These numbers aren't settled, and are only for information. With the Fermi level at the valence-band top, the formation energy came out at 1.80 eV or less at a charge of 0. A bound isn't a run's energy, but that of the next charge with a weakly bound carrier added.", "Another form of this crystal is 5 meV per atom lower, so this one may be unstable to a distortion that this supercell can't hold.", "The remaining notes are on the crystal's structure and ground state.", "In r²SCAN+rVV10, a gap as narrow as this crystal's is often half the real one, or less."], "on_the_method": {"known_error": "This sort of defect wasn't checked systematically, but donors' levels deeper than 0.1 eV were 0.4 eV from measured ones on average, and anion vacancies' 0.6 eV; formation energies were 0.5 eV off for Schottky and Frenkel pairs, nearly all in halides, and a like calculation of neutral oxygen vacancies was 0.8 eV off."}}, "run_times": {"this_property": ["Our DFT code, r²SCAN single point, 2 runs (8 atoms): 10 s (45 k-points) and 20 s (144 k-points) on 4 vCPUs.", "Our DFT code, r²SCAN single point with band energies (8 atoms, 90 k-points, bands at 111 k-points): 14 s on 16 vCPUs (AMD EPYC).", "Our DFT code, r²SCAN single point with band energies, 2 runs (8 atoms, 90 k-points, bands at 4 k-points): 15 to 18 s each on 4 vCPUs (AMD EPYC).", "Our DFT code, HSE06 single point (8 atoms, 54 k-points): 1.8 min on 16 vCPUs (AMD EPYC).", "Our DFT code, r²SCAN single point with band energies (8 atoms, 72 k-points, bands at 4 k-points): 15 s on 4 vCPUs (AMD EPYC).", "Our DFT code, r²SCAN DFPT permittivity and Born charges with their ground state (8 atoms, 45 k-points): 3.0 min on 16 vCPUs (AMD EPYC).", "Our DFT code, r²SCAN DFPT Γ-point phonons with their ground state (8 atoms, 45 k-points): 15 min on 16 vCPUs (AMD EPYC).", "pydefect, finite-size charge corrections, 9 runs: 2 to 3 s each on 4 vCPUs, summing to 20 s.", "Its runs, timed or not, include those on the perfect crystal, and any on an element, but not those behind its hull of competing phases."]}}